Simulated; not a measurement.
{"formula": "Y3AlTe", "space_group": "C2/m", "property": "relaxed structure and formation energy", "method": {"name": "r²SCAN+rVV10", "program": "dft", "known_error": "On compounds with a large volume per atom in our tests, it missed measured formation enthalpies by 0.06 eV per atom and volumes by 1.7% on average. Its competing phases and elements may have used any of our builds. Put on one zero, their energies agreed within 0.13 meV per atom in nine of ten, but about one magnetic run in fifty ended in another state."}, "notes": ["A learned potential took the relaxation's first steps, and DFT finished it. No distortion of lower symmetry was looked for, except any that an order of spins or orbitals brings, so the crystal may be unstable against one.", "The values with spin–orbit coupling rest on a further run, with no atom moved and the spins started along c. All the others leave it out.", "The hull is built from a list of measured and predicted phases of these elements, in the same method. Most of those were relaxed by a learned potential and then loosely by DFT, which in a few left the potential's cell as it was.", "In our tests the cohesive energies of 22 transition metals missed by 0.4 eV per atom on average, and a compound carries its elements' errors in proportion.", "The states at the Fermi level are averaged over about 0.1 eV.", "A label such as Y1 counts that element's sites, in the structure's order.", "The formation energy is relative to hcp Y (ferromagnetic in r²SCAN+rVV10, unlike the real metal; the moments lower that metal by about 40 meV per Y atom), fcc Al and trigonal Te.", "Our list of phases has no other structure of this formula, so none was compared."], "caution": "Some of these results are doubtful; see the notes after them.", "structure": {"cell": {"a": 13.62, "b": 4.364, "c": 11.793, "beta": 124.92}, "sites": [["Y", "4i", 0.0299, 0, 0.1717], ["Y", "4i", 0.2028, 0, 0.6028], ["Y", "4i", 0.2904, 0, 0.1367], ["Al", "4i", 0.3816, 0, 0.938], ["Te", "4i", 0.4375, 0, 0.6168]], "relaxed_in": "r²SCAN+rVV10", "before_relaxation": {"source": "a calculated one from the Alexandria database", "space_group": "C2/m", "cell": {"a": 13.577, "b": 4.422, "c": 11.76, "beta": 124.87}, "sites": [["Y", "4i", 0.0321, 0, 0.1736], ["Y", "4i", 0.2012, 0, 0.6041], ["Y", "4i", 0.291, 0, 0.1359], ["Al", "4i", 0.3806, 0, 0.9382], ["Te", "4i", 0.4351, 0, 0.6151]]}}, "values": {"formation_energy_eV_per_atom": -0.77, "energy_above_hull_meV_per_atom": 105, "cohesive_energy_eV_per_atom": 4.63, "band_gap_eV": 0.0, "states_at_fermi_level_per_eV_per_atom": 0.47, "unenhanced_sommerfeld_coefficient_mJ_per_K2_per_mol_of_atoms": 1.11, "density_g_per_cm3": 4.87, "volume_Å3_per_atom": 28.74, "magnetic_order": "antiferromagnetic", "kind_of_order_is_decided_in_this_method": true, "net_moment_μB_per_formula_unit": 0.0, "formation_energy_with_spin_orbit_eV_per_atom": -0.767, "band_gap_with_spin_orbit_eV": 0.0, "states_at_fermi_level_with_spin_orbit_per_eV_per_atom": 0.47, "dimensions_of_bonding": 3, "is_polar": false, "nearest_neighbours_Å": {"Al–Al": 2.67, "Y–Al": 2.94, "Y–Te": 3.07}, "neighbours": {"Y1": "4 Al (2 at 3.11 and 2 at 3.17 Å), 2 Te at 3.15 Å and 7 Y at 3.65 to 3.80 Å", "Y2": "3 Te (2 at 3.07 and 1 at 3.10 Å), 1 Al at 3.25 Å and 4 Y (2 at 3.73 and 2 at 3.74 Å)", "Y3": "3 Al (2 at 2.94 and 1 at 3.22 Å), 1 Te at 3.14 Å and 8 Y at 3.51 to 3.80 Å", "Al": "1 Al at 2.67 Å and 8 Y at 2.94 to 3.25 Å", "Te": "6 Y at 3.07 to 3.15 Å"}, "lowest_mixture_of_other_formulas": [{"formula": "Y5Al2Te2", "space_group": "Cmce", "share_of_atoms": 0.9, "formation_energy_eV_per_atom": -0.972, "structure_is_from": "Alexandria"}, {"formula": "Y", "share_of_atoms": 0.1}], "energy_above_that_mixture_meV_per_atom": 105}, "notes_on_the_results": {"notes": ["Through its 2 Te, Y1 shares an edge with 1 Y, and corners with 8 Y (Y–Te–Y 73 to 154°). Through its 3 Te, Y2 shares edges with 3 Y, and corners with 9 Y (Y–Te–Y 74 to 154°). Through its 1 Te, Y3 shares corners with 5 Y (Y–Te–Y 73 to 133°). That count leaves out Al.", "Only some starts reach its moments, and DFT often gives such a metal moments that the real one lacks, so this one's may not be real."]}, "run_times": {"relaxation_and_ground_state": ["The learned potential PET-MAD, first guess at the structure, which DFT may not use (10 atoms): 11 s on 4 vCPUs (AMD EPYC).", "r²SCAN+rVV10 single point, 2 runs (10 atoms): 13 s (120 k-points, light settings) and 27 s (36 k-points, spin-polarised) on 4 vCPUs.", "r²SCAN+rVV10 single point, 12 runs: from 13 s (10 atoms, 400 k-points) to 80 s (20 atoms, 72 k-points, spin-polarised, light settings) on 16 vCPUs, summing to 7.1 min.", "r²SCAN+rVV10 relaxation, 3 runs: from 15 s (10 atoms, 160 k-points, 5 steps) to 71 s (20 atoms, 84 k-points, spin-polarised, 5 steps) on 16 vCPUs (AMD EPYC), summing to 2.0 min.", "r²SCAN+rVV10 single point with band energies (20 atoms, 168 k-points, bands at 148 k-points, spin-polarised): 88 s on 16 vCPUs (AMD EPYC).", "r²SCAN+rVV10 single point with density of states (20 atoms, 48 k-points, 384-point k-mesh for the density of states, spin-polarised): 41 s on 16 vCPUs (AMD EPYC).", "r²SCAN+rVV10+SOC single point with density of states (20 atoms, 48 k-points, 384-point k-mesh for the density of states): 3.1 min on 16 vCPUs (AMD EPYC).", "Together these used 3.9 vCPU-hours."]}}